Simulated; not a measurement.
{"formula": "C18H16O5", "space_group": "P-1", "property": "band gap", "method": {"name": "HSE06, without phonons or spin–orbit coupling, but for the values that name the coupling", "program": "dft", "known_error": ""}, "notes": ["Coordinates of k are in the reciprocal axes of the conventional cell."], "values": {"band_gap_eV": 3.81, "gap_type": "indirect, but nearly direct", "valence_top_at": "zone-boundary point k = (0.5, 0, 0.5)", "conduction_bottom_at": "zone-boundary point k = (0, 0, 0.5)", "least_direct_gap_eV": 3.83, "least_direct_gap_at": "Γ", "band_gap_with_spin_orbit_eV": 3.81}, "structure": {"cell": {"a": 8.449, "b": 10.197, "c": 10.064, "alpha": 63.7, "beta": 72.29, "gamma": 65.85}, "sites": [["C", "2i", 0.0073, 0.1958, 0.4429], ["C", "2i", 0.0855, 0.8931, 0.8461], ["C", "2i", 0.1486, 0.0133, 0.807], ["C", "2i", 0.1813, 0.4838, 0.0787], ["C", "2i", 0.1755, 0.7445, 0.936], ["C", "2i", 0.223, 0.5861, 0.4379], ["C", "2i", 0.2519, 0.7241, 0.3967], ["C", "2i", 0.2543, 0.2483, 0.8335], ["C", "2i", 0.3017, 0.9888, 0.8541], ["C", "2i", 0.3257, 0.7183, 0.9869], ["C", "2i", 0.3543, 0.4648, 0.3981], ["C", "2i", 0.3666, 0.1177, 0.8121], ["C", "2i", 0.3888, 0.8397, 0.944], ["C", "2i", 0.4126, 0.7481, 0.308], ["C", "2i", 0.4426, 0.2067, 0.4115], ["C", "2i", 0.449, 0.8938, 0.2515], ["C", "2i", 0.4596, 0.3798, 0.7228], ["C", "2i", 0.4847, 0.52, 0.6824], ["H", "2i", 0.0332, 0.0867, 0.1912], ["H", "2i", 0.0424, 0.709, 0.6577], ["H", "2i", 0.083, 0.0916, 0.4185], ["H", "2i", 0.0893, 0.2269, 0.4818], ["H", "2i", 0.0779, 0.1288, 0.7381], ["H", "2i", 0.1083, 0.4115, 0.0912], ["H", "2i", 0.1034, 0.5653, 0.5071], ["H", "2i", 0.1196, 0.263, 0.8872], ["H", "2i", 0.1671, 0.4944, 0.1857], ["H", "2i", 0.3198, 0.4322, 0.0414], ["H", "2i", 0.3933, 0.6047, 0.0602], ["H", "2i", 0.3838, 0.1153, 0.4619], ["H", "2i", 0.3779, 0.6121, 0.7111], ["H", "2i", 0.438, 0.8308, 0.542], ["H", "2i", 0.4731, 0.236, 0.2904], ["H", "2i", 0.5078, 0.8192, 0.9802], ["O", "2i", 0.108, 0.6309, 0.9692], ["O", "2i", 0.1363, 0.8383, 0.4432], ["O", "2i", 0.2963, 0.3754, 0.7964], ["O", "2i", 0.313, 0.3349, 0.4478], ["O", "2i", 0.3377, 0.0168, 0.2566]], "relaxed_in": "r²SCAN+rVV10", "starting_structure": "a measured one from the Crystallography Open Database"}, "ground_state": {"method": "r²SCAN+rVV10", "program": "dft", "energy_above_hull_meV_per_atom": 249, "band_gap_eV": 3.05, "magnetic_order": "none"}, "notes_on_the_results": {"notes": ["Spin–orbit coupling doesn't change the gap in r²SCAN on this structure, and so is taken not to change HSE06's.", "The remaining notes are on the crystal's structure and ground state.", "Its volume ends 7% smaller than in the measured structure from which it began. The calculation leaves out thermal and zero-point expansion."]}, "run_times": {"this_property": ["HSE06 single point with band energies (78 atoms, 8 k-points, bands at 6 k-points): 38 s on 32 vCPUs (Intel Xeon).", "r²SCAN single point, 2 runs (78 atoms): 14 s (3×3×3 k-mesh) and 45 s (64 k-points) on 16 vCPUs (Intel Xeon).", "r²SCAN single point with band energies, 2 runs (78 atoms, 3×3×3 k-mesh): 38 s (bands at 68 k-points) and 56 s (bands at 53 k-points) on 16 vCPUs.", "r²SCAN+SOC single point with band energies (78 atoms, 3×3×3 k-mesh, with a search for the band edges over many further k-points): 80 s on 16 vCPUs (Intel Xeon).", "Together these used 82 vCPU-minutes.", "Of these, the runs added for a study of the band edges with spin–orbit coupling (methods run: r²SCAN, r²SCAN+SOC) used 62 vCPU-minutes.", "A calculation may also rest on runs that weren't added for it."]}}